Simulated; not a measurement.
{"formula": "CeRhPO", "space_group": "P4/nmm", "property": "band gap", "method": {"name": "HSE06, without phonons or spin–orbit coupling", "program": "dft", "known_error": "In our tests HSE06 left no gap in two magnets that are measured to have one of about 1 eV or more."}, "notes": ["The calculation keeps the crystal's symmetry, so it could miss a gap that needs orbitals or charges to order, or atoms to pair.", "An atomic sphere holds only a third to three quarters of a 4d or 5d ion's spin.", "The remaining notes are on the crystal's structure and ground state.", "r²SCAN leaves the 4f electron of trivalent Ce at the Fermi level, which can make an insulator a metal. A partly filled 4f shell has several states in r²SCAN, and a calculation can end in one that is up to 0.1 eV per atom above the lowest."], "caution": "Some of these results are doubtful; see the notes after them.", "values": {"band_gap_eV": 0.0, "sizes_of_the_largest_moments_within_atomic_spheres_μB": {"Ce": 0.89, "Rh": 0.15}}, "structure": {"origin_choice": 2, "cell": {"a": 3.928, "c": 8.331}, "sites": [["Ce", "2c", 0.25, 0.25, 0.3501], ["Rh", "2a", 0.75, 0.25, 0], ["P", "2c", 0.25, 0.25, 0.845], ["O", "2b", 0.75, 0.25, 0.5]], "relaxed_in": "r²SCAN", "starting_structure": "a calculated one, made by putting other elements into a structure from the Materials Project or the Crystallography Open Database and relaxing it with the learned potential PET-OMat"}, "ground_state": {"method": "r²SCAN", "program": "dft", "energy_above_hull_meV_per_atom": 0, "band_gap_eV": 0.0, "magnetic_order": "antiferromagnetic"}, "notes_on_the_results": {"notes": ["HSE06's state is the lower of two that were found with the d or f orbitals filled differently, by 6 meV per atom.", "The remaining notes are on the crystal's structure and ground state.", "Only some starts reach its moments, and DFT often gives such a metal moments that the real one lacks, so this one's may not be real."]}, "run_times": {"this_property": ["HSE06 single point with band energies (16 atoms, 98 k-points, bands at 11 k-points, spin-polarised): 24 min on 16 vCPUs (Intel Xeon).", "HSE06 single point with band energies (16 atoms, 98 k-points, bands at 11 k-points, spin-polarised): 8.3 min on 32 vCPUs (Intel Xeon).", "PBEsol+U single point, 2 runs (16 atoms, 16 k-points, spin-polarised): 25 to 43 s each on 4 vCPUs (Intel Xeon).", "PBEsol+U search for the lowest filling of the orbitals (16 atoms, 16 k-points, spin-polarised, light settings): 2.3 min on 4 vCPUs (Intel Xeon).", "Together these used 11 vCPU-hours."]}}